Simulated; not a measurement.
{"fragment": "SiCl2CH3", "formula": "SiCH3Cl2", "face": "tetragonal WSi₂(112)", "about": "Part of a network of reactions for the thermal atomic layer deposition of WSi2 on itself. The slab was cut from the crystal at rev-vdW-DF2's lattice (a = 3.226, c = 7.858 Å), and is 8.4 Å thick, with its lowest 57% of atoms held and Si outermost. In rev-vdW-DF2 it had the lowest surface energy of 19 endings of 9 low-index faces that aren't polar, each in its smallest cell, at chemical potentials midway between those of the film's equilibria with its two neighbouring solids. In rev-vdW-DF2's tests of this slab with Cl, CO and an adatom, a finer k-mesh than the energies' moved an energy of adsorption by up to 0.005 eV (0.3%), a wider cell (where the site was the same) by 0.04 eV (2.4%), and more held layers by 0.09 eV (5.5%), where the percentages are of those energies' mean size. Its outer atoms shift off their symmetric places, in patterns that lie within 0.02 eV a cell of one another. The film is taken to be this form of the crystal, though it may grow in another, or be amorphous.", "method": "Plane-wave PAW DFT. rev-vdW-DF2 made the structures and vibrations, from starts that learned potentials proposed, and r²SCAN+rVV10, optB88-vdW and RPBE are single points on those structures. optB88-vdW is close kin to rev-vdW-DF2, so their agreement shows little, and RPBE has no dispersion, so it binds large fragments too weakly. A star marks what is adsorbed. Each fragment is alone in its cell on a clean face, where a film that grows is crowded and rough. Energies are electronic, with no zero-point energy unless they say so. The slab is W24Si60, with its lowest 48 atoms held, in a cell of 1.24 nm² by 25 Å, with a dipole correction. Its k-mesh is 2×2 shifted for structures and 3×3 for energies, which are extrapolated from a Gaussian smearing of 0.2 eV. Each energy had a search for lower electronic states. rev-vdW-DF2's also tested for a magnet, and the other methods have spin only where it found one. Free molecules and solids were relaxed in rev-vdW-DF2 too, in cells and meshes of their own, and each method has one cutoff for them and the slab. Atoms count as bonded within 1.22 times the sum of their covalent radii plus 0.1 Å, and hollows of different stacking aren't told apart. Wavenumbers are with the slab held still, so by the reduced mass the stretch of a bond to one of its atoms is too low, by up to about half where that atom is much the lighter.", "search": "The learned potential PET-MAD relaxed 112 starts, which were made by docking it at random sites. It then tried 64 changes to the lowest. Another learned potential relaxed 144 more starts. DFT relaxed 5 of the proposed structures.", "known_errors": ["Against 9 binding energies of H, O and small molecules on Ru, Rh and Ir, derived from measurements, the mean absolute error was 0.33 eV (29% of the mean size) in rev-vdW-DF2, 0.49 (43%) in r²SCAN+rVV10, 0.33 (29%) in optB88-vdW and 0.29 (25%) in RPBE. In rev-vdW-DF2, all of them were too strong. RPBE's error is mostly that of NH₃ and two alkanes, which it binds too weakly or not at all. In rev-vdW-DF2, 7 differences between them of over 0.2 eV (0.61 on average) were 25% off, and 100% had the right sign. So rev-vdW-DF2 missed our pass mark (0.2 eV and 25%, with differences under 50% off and 85% right in sign). Trends between faces are barely tested. No measured case had a halogen, a precursor or a large ligand, or was on Mo or a compound.", "A random 75 early fragments were searched again, about three times as hard and from another seed. In rev-vdW-DF2 that found a state over 0.1 eV lower (3% of a mean formation energy) in 6 of them, by at most 0.8 eV. The larger ones among them had had about 50 to 65 starts on PET-MAD, where later ones have 112."], "first_starts_that_became_something_else_on_PET-MAD": {"SiClCH3* + Cl*": 28, "CH3* + SiCl2*": 1}, "formation_energy_eV": {"reaction": "CH4(g) + SiH4(g) + 2 HCl(g) → SiCl2CH3* + 3.5 H2(g)", "rev-vdW-DF2": -2.62, "r²SCAN+rVV10": -2.75, "optB88-vdW": -2.74, "RPBE": -1.7, "range": "1.05 eV, 43% of their mean size (0.13 eV without RPBE)", "signs": "agree"}, "in_rev-vdW-DF2": {"bonded": "Si to 1 Si", "bonds_to_the_slab_Å": {"Si5–Si(s)": [2.34]}, "own_bonds_Å": {"C1–H2": 1.1, "C1–H3": 1.1, "C1–H4": 1.1, "C1–Si5": 1.86, "Si5–Cl6": 2.08, "Si5–Cl7": 2.08}, "bader_charge_e": -0.13, "bader_charges_e": {"C1": -0.73, "H2": 0.03, "H3": 0.04, "H4": 0.03, "Si5": 2.01, "Cl6": -0.75, "Cl7": -0.75}, "work_function_eV": {"clean": 4.63, "with_it": 4.71}, "largest_move_of_a_slab_atom_Å": 0.07, "wavenumbers_cm-1": "18 24 27 97 99 138 163 183 187 305 465 508 705 771 778 1233 1393 1395 2941 3024 3032", "poses_and_their_eV_above_it_on_the_structures_mesh": [["Si to 1 Si", 0.0], ["Si to 1 Si", 0.02]], "structure_Å": "C1 0.00 0.00 3.33; H2 0.37 -1.00 3.07; H3 0.10 0.14 4.42; H4 -1.06 0.07 3.06; Si5 0.97 1.30 2.41; Cl6 0.28 3.18 2.97; Cl7 2.97 1.16 3.00; Si(s) 0.96 1.21 0.07"}, "doubts": ["Some of these results are doubtful; see the notes after them."], "notes_on_the_results": {"doubts": ["In DFT 1 of its 5 starts didn't stay whole, and the lowest of those became SiClCH3* + Cl*, so this minimum may be a high and short-lived one, whose energy is no guide to how strongly the face binds it."]}, "run_times": ["a search for a fragment's poses with the learned potential PET-MAD (91 atoms): 558 s on 16 vCPUs (AMD EPYC).", "relaxations with a learned potential, and not DFT (91 atoms): 24 s on one shared H100.", "rev-vdW-DF2 relaxation of a slab, 6 runs (84 to 91 atoms): 26 to 255 s each on 16 vCPUs (AMD EPYC).", "rev-vdW-DF2 single point on a slab, with a search for lower electronic states, 3 runs (84 to 91 atoms): 16 to 267 s each on 16 vCPUs (AMD EPYC).", "r²SCAN+rVV10 single point on a slab, with a search for lower electronic states, 2 runs (84 to 91 atoms): 82 to 163 s each on 16 vCPUs (AMD EPYC).", "optB88-vdW single point on a slab, with a search for lower electronic states, 2 runs (84 to 91 atoms): 29 to 64 s each on 16 vCPUs (AMD EPYC).", "RPBE single point on a slab, with a search for lower electronic states, 2 runs (84 to 91 atoms): 19 to 43 s each on 16 vCPUs (AMD EPYC).", "rev-vdW-DF2 force constants of an adsorbate by finite differences in the DFT code, 2 runs (91 atoms): 317 to 441 s each on 16 vCPUs (AMD EPYC)."]}